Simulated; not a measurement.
{"formula": "Ba0.733Sr0.267S3", "space_group": "P-42_1m", "property": "random alloy", "of": {"alloy": "Ba1-xSrxS3", "x": 0.267}, "method": {"name": "r²SCAN+rVV10 on a special quasirandom cell of 120 atoms, at 0 K and without the entropy of mixing; the gap is HSE06's without spin–orbit coupling, self-consistent on one k-point, plus what a dense mesh adds in the end members, and with degenerate band edges averaged", "program": "The DFT code, and icet 4.0 for the arrangement", "known_error": "In our tests on 150 semiconductors to which it gave 1 to 4 eV, HSE06 missed the measured gap by 0.3 eV on average, and was up to about 1 eV too narrow in ionic ones; in 15 alloys, mostly of tetrahedral semiconductors, its bowing was 0.2 eV off on average."}, "notes": ["A point with no name holds a band edge of an end member, and in the alloy may lie on a valley's slope.", "The gap with spin–orbit coupling is HSE06's, less the 0.02 eV that the coupling takes from the end members' gaps in r²SCAN+rVV10, in proportion.", "The distances are means over each shared site's 12 nearest atoms.", "The formation energy is relative to bcc Ba, fcc Sr (ferromagnetic in r²SCAN+rVV10, unlike the real metal; the moments lower that metal by about 8 meV per Sr atom) and orthorhombic S₈.", "Coordinates of k are in the reciprocal axes of the conventional cell."], "caution": "Some of these results are doubtful; see the notes after them.", "structure": {"cell": {"a": 6.832, "c": 4.104}, "sites": [[{"Ba": 0.733, "Sr": 0.267}, "2a", 0, 0, 0], ["S", "2c", 0, 0.5, 0.202], ["S", "4e", 0.1811, 0.6811, 0.4751]], "relaxed_in": "r²SCAN+rVV10", "starting_structure": "one between the relaxed BaS3 and SrS3, both begun in the structure of BaS3, which is a calculated one from the Materials Project"}, "values": {"band_gap_eV": 2.5, "band_gap_with_spin_orbit_eV": 2.48, "gap_type": null, "valence_top_at": "Γ", "conduction_bottom_at": "Γ", "gaps_to_the_conduction_edge_at_other_points_eV": {"near k = (0, 0, 0.13)": 2.51}, "bowing_at_this_x_eV": -0.01, "end_members_gaps_in_this_structure_eV": {"BaS3": 2.47, "SrS3": 2.57}, "mixing_energy_meV_per_atom": 3.2, "interaction_parameter_eV_per_shared_site": 0.066, "formation_energy_eV_per_atom": -1.294, "density_g_per_cm3": 3.82, "volume_Å3_per_atom": 23.94, "volume_above_vegards_law_percent": 0.2, "mean_nearest_neighbour_distances_Å": {"Ba–S": 3.35, "Sr–S": 3.3}}, "ground_state": {"method": "r²SCAN+rVV10", "program": "dft", "energy_above_hull_meV_per_atom": 6}, "notes_on_the_results": {"notes": ["The direct and indirect gaps are too close to tell which is the smaller.", "The structure is the supercell's average, in BaS3's symmetry, and the atoms lie up to 0.14 Å from its sites. A learned potential took the relaxation's first steps, and DFT finished it."]}, "run_times": {"this_property": ["r²SCAN+rVV10 single point, 2 runs (8 atoms): 10 s (48 k-points, spin-polarised) and 13 s (192 k-points) on 4 vCPUs (Intel Xeon).", "r²SCAN+rVV10 relaxation (8 atoms, 48 k-points, 8 steps): 13 s on 4 vCPUs (Intel Xeon).", "r²SCAN+rVV10 single point with band energies, 3 runs (8 atoms, 48 k-points): from 8 s (bands at 8 k-points) to 19 s (bands at 54 k-points) on 4 vCPUs (Intel Xeon), summing to 36 s.", "The learned potential PET-MAD, first guess at the structure, which DFT may not use (8 atoms): 18 s on 4 vCPUs (AMD EPYC).", "r²SCAN+rVV10 single point, 4 runs (8 atoms): from 8 s (216 k-points) to 14 s (120 k-points) on 4 vCPUs (AMD EPYC), summing to 45 s.", "r²SCAN+rVV10 relaxation (8 atoms, 48 k-points, 6 steps): 11 s on 4 vCPUs (AMD EPYC).", "r²SCAN+rVV10 relaxation (120 atoms, 2×2×2 k-mesh, 5 steps): 1.7 min on 16 vCPUs (AMD EPYC).", "r²SCAN+rVV10 single point with band energies, 4 runs (8 atoms): from 5 s (48 k-points, bands at 8 k-points) to 14 s (48 k-points, bands at 60 k-points) on 4 vCPUs (AMD EPYC), summing to 33 s.", "r²SCAN+rVV10 single point with band energies (120 atoms, 1 k-point, bands at 2 k-points): 29 s on 16 vCPUs (AMD EPYC).", "The learned potential PET-MAD, relaxations of the shaken end members, with the choice of their supercell (120 atoms): 61 s on 4 vCPUs (AMD EPYC).", "HSE06 single point with band energies, 4 runs (8 atoms, bands at 3 k-points): from 9 s (54 k-points) to 17 s (15 k-points) on 16 vCPUs (AMD EPYC), summing to 58 s.", "icet and the learned potential PET-MAD, search for a special quasirandom structure, and its relaxation to start DFT from (120 atoms): 51 s on 4 vCPUs (AMD EPYC).", "r²SCAN+rVV10+SOC single point with band energies, 2 runs (8 atoms, 15 k-points, bands at 3 k-points): 13 to 14 s each on 4 vCPUs (AMD EPYC).", "HSE06 single point with unfolded bands (120 atoms, 1 k-point, bands at 2 k-points): 15 min on 32 vCPUs (AMD EPYC).", "Together these used 9.3 vCPU-hours.", "Its runs, timed or not, include those on its pure end members."]}}